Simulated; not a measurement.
{"formula": "FeCO3", "space_group": "R-3c", "property": "how the gap and the moments change with volume and pressure", "method": {"name": "a calculation under pressure, starting from the crystal as relaxed in BLYP", "program": "our DFT code", "run_in": "BLYP", "as_run": ["Our DFT code calculated the response to pressure, in BLYP."], "in_general": "The crystal is held at 2% less and more volume, or 1% if its gap is narrow, with its shape and atoms relaxed, in the ground state's own method and magnetic order. The gap is that method's own, and not a hybrid's. No slope counts where the two sides differ widely, as when another band edge or spin state takes over. Our DFT code or VASP gives each cell's forces, stress, moments and levels. Our DFT code relaxes the atoms, and our own scripts do so for VASP, whose stress they correct for its cutoff. They also choose the cells and take differences."}, "notes": ["Our DFT code calculated the response to pressure, in BLYP."], "values": {"gap's_slope_with_the_logarithm_of_the_volume_in_eV": 1.24, "gap's_slope_with_pressure_in_meV_per_GPa": -13.5, "least_direct_gap's_slope_with_the_logarithm_of_the_volume_in_eV": 1.03, "growth_of_the_moments_for_1%_more_volume_in_%": 0.11, "bulk_modulus_under_hydrostatic_pressure_in_GPa": 92}, "structure": {"cell": {"a": 4.763, "c": 15.744}, "sites": [["Fe", "6b", 0, 0, 0], ["C", "6a", 0, 0, 0.25], ["O", "18e", 0.2728, 0, 0.25]], "relaxed_in": "BLYP", "starting_structure": "a measured one from the Crystallography Open Database"}, "notes_on_the_results": {"notes": ["Under pressure: with 1% less and more volume (steps of 0.01 in ln V), and the shape and atoms relaxed, in the same magnetic order, the pressure changes by +0.94 and −0.90 GPa, which is a bulk modulus of 91.8 GPa. Each 1% of volume changes a by 0.25% and c by 0.54%.", "The BLYP gap changes by −13 meV when squeezed and by +12 meV when stretched, so dE/d ln V is 1.24 eV and dE/dP is −13.5 meV per GPa.", "The least direct gap changes by −11 meV when squeezed and by +10 meV when stretched, so its dE/d ln V is 1.03 eV and its dE/dP is −11.3 meV per GPa.", "The integral of the spin density's size, which is 0.75 μB per atom, changes by −0.12% when squeezed and by +0.11% when stretched, so d ln m/d ln V is 0.11."]}, "run_times": {"this_calculation": ["Our DFT code, BLYP relaxation in a fixed cell, 8 runs (10 atoms, 384 k-points, spin-polarised): from 22 s (1 step) to 5.3 min (6 steps) on 16 vCPUs, summing to 11 min.", "Our DFT code, BLYP single point with band energies, 3 runs (10 atoms, 384 k-points, spin-polarised): from 23 s (bands at 565 k-points) to 61 s (bands at 583 k-points) on 16 vCPUs, summing to 2.1 min.", "Together these used 3.6 vCPU-hours."]}}